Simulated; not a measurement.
{"formula": "SrHI3O9", "space_group": "P2_1/c", "property": "relaxed structure and ground state", "method": {"name": "PBE0", "program": "dft", "in_general": "The crystal is relaxed with density functional theory in a plane-wave PAW code, using PBE0, a hybrid functional with a quarter of exact exchange, with spin. DFT starts from a learned potential's guess (PET-MAD or PET-OMat) where that lies near the starting structure, and from the starting structure too where the guess goes far. A few collinear magnetic orders are tried wherever a moment survives, and the relaxation keeps the starting symmetry unless such an order lowers it. All this is at 0 K, for perfectly ordered crystals, without zero-point energy, spin–orbit coupling, a Hubbard U or long-range dispersion forces. Here r²SCAN relaxes each crystal first and searches its magnetic orders. PBE0 then relaxes it again on a coarser k-mesh, and its energy is corrected to the usual mesh by the change that r²SCAN shows between the two. In HSE06, where we tested it, that leaves an error of about 2 meV per atom in an insulator, and up to 20 in a metal. Where both functionals give a crystal no moments and a gap of over 0.15 eV, and r²SCAN shows that the coarser mesh displaces its structure, that is corrected in the same way."}, "structure": {"cell": {"a": 7.114, "b": 16.33, "c": 7.444, "beta": 92.59}, "sites": [["Sr", "4e", 0.2335, 0.0463, 0.3693], ["H", "4e", 0.0622, 0.6305, 0.8264], ["I", "4e", 0.149, 0.2316, 0.0296], ["I", "4e", 0.2691, 0.5237, 0.3748], ["I", "4e", 0.385, 0.6843, 0.8744], ["O", "4e", 0.1204, 0.5123, 0.1743], ["O", "4e", 0.1364, 0.1865, 0.2518], ["O", "4e", 0.1438, 0.1637, 0.6069], ["O", "4e", 0.178, 0.0544, 0.0161], ["O", "4e", 0.186, 0.6112, 0.785], ["O", "4e", 0.2255, 0.7481, 0.4783], ["O", "4e", 0.4034, 0.2245, 0.0093], ["O", "4e", 0.4545, 0.6159, 0.0522], ["O", "4e", 0.4811, 0.0243, 0.8035]], "relaxed_in": "PBE0", "starting_structure": "a calculated one from the Open Quantum Materials Database", "before_relaxation": {"space_group": "P2_1/c", "cell": {"a": 6.987, "b": 15.782, "c": 7.273, "beta": 93.35}, "sites": [["Sr", "4e", 0.2431, 0.0421, 0.3818], ["H", "4e", 0.044, 0.6308, 0.8079], ["I", "4e", 0.1469, 0.2299, 0.0326], ["I", "4e", 0.2676, 0.5269, 0.3857], ["I", "4e", 0.3812, 0.6879, 0.8569], ["O", "4e", 0.1152, 0.5178, 0.1747], ["O", "4e", 0.1366, 0.1853, 0.27], ["O", "4e", 0.1562, 0.1611, 0.6247], ["O", "4e", 0.1704, 0.0576, 0.0233], ["O", "4e", 0.1725, 0.6124, 0.7589], ["O", "4e", 0.215, 0.7399, 0.4627], ["O", "4e", 0.4126, 0.218, 0.0163], ["O", "4e", 0.4408, 0.6156, 0.046], ["O", "4e", 0.4823, 0.0265, 0.8063]]}}, "values": {"volume_Å3_per_atom": 15.43, "density_g_per_cm3": 4.72, "formation_energy_eV_per_atom": -0.787, "band_gap_eV": 5.48, "least_direct_gap_eV": 5.5, "magnetic_order": "none"}, "notes_on_the_results": {"notes": ["Relaxed SrHI₃O₉: space group P2_1/c, 56 atoms in the primitive cell, 15.43 Å³ per atom, 4.72 g/cm³", "Neighbours: Sr has 8 O at 2.54 to 2.71 Å [1 more O at 3.34 Å]. H has 1 O at 1.00 Å, and faces 1 O at 1.66 Å (O–H···O 179°). I1 has 4 O (3 at 1.81 to 1.83 and 1 at 2.46 Å) [IO₃ trigonal pyramid]. I2 has 3 O (1 at 1.79 and 2 at 1.80 Å) [IO₃ trigonal pyramid]. I3 has 4 O (3 at 1.78 to 1.95 and 1 at 2.26 Å). O1 has 1 I at 1.80 Å and 2 Sr at 2.58 and 2.62 Å. O2 has 2 I at 1.82 and 2.46 Å and 1 Sr at 2.54 Å. O3 has 1 H at 1.66 Å on another atom, 1 I at 1.81 Å and 1 Sr at 2.70 Å. O4, O8 and O9 have 1 I at 1.79 to 1.80 Å and 1 Sr at 2.54 to 2.71 Å. O5 has 1 H at 1.00 Å, 1 I at 1.95 Å and 1 Sr at 2.67 Å. O6 has 1 I at 1.78 Å. O7 has 2 I at 1.83 and 2.26 Å (125° apart).", "Formation energy: −0.787 eV per atom, from fcc Sr (space group Fm-3m), H₂ molecules, solid I₂ (space group Cmce) and O₂ molecules.", "Magnetism: no moments.", "r²SCAN had relaxed the crystal to 15.02 Å³ per atom.", "Band gap (PBE0): 5.48 eV, indirect, from Γ to the zone-boundary point k = (0.5, 0, 0). The least direct gap is 5.50 eV, at the zone-boundary point k = (0.5, 0, 0). On this structure r²SCAN's gap is 3.86 eV, and direct. Here k is in the reciprocal axes of the conventional cell."]}, "run_times": {"this_calculation": ["The learned potential PET-MAD, first guess at the structure, which DFT may not use (56 atoms): 27 s on 4 vCPUs (AMD EPYC).", "r²SCAN single point, 3 runs (56 atoms): from 14 s (12 k-points, spin-polarised) to 21 s (48 k-points) on 16 vCPUs (AMD EPYC), summing to 54 s.", "r²SCAN single point (56 atoms, 6 k-points): 16 s on 4 vCPUs (AMD EPYC).", "r²SCAN relaxation (56 atoms, 12 k-points, 10 steps): 1.9 min on 16 vCPUs (Intel Xeon).", "PBE0 relaxation (56 atoms, 6 k-points, 8 steps): 2.2 min on 32 vCPUs (AMD EPYC).", "r²SCAN single point with band energies, 2 runs (56 atoms, 12 k-points): 23 s (bands at 29 k-points) and 33 s (bands at 11 k-points) on 16 vCPUs (AMD EPYC).", "PBE0 single point with band energies (56 atoms, 8 k-points, bands at 1 k-point): 97 s on 32 vCPUs (Intel Xeon).", "Together these used 3.1 vCPU-hours."]}}